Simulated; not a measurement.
{"what": "The least recoil energy that knocks O off a surface, as in sputtering and in the ion step of plasma atomic layer etching", "surface": "bare bixbyite Y₂O₃(111)", "kick": "It's given to the O atom, 50° from the outward normal, towards one azimuth that was drawn at random from those with no atom straight ahead.", "series": "Other records change the material, its ending, the modifier, its coverage, the kicked atoms or the angle.", "method": "Born–Oppenheimer molecular dynamics in plane-wave PAW DFT, with r²SCAN in VASP, a cutoff of 400 eV and no dipole correction. It has Γ alone, Gaussian smearing of 0.08 eV, whose free energy it follows, and the PAW files O and Y_sv.", "search": "The kicked atoms are given one common velocity, and the rest start still, at 0 K. Velocity Verlet moves them on VASP's forces, with no thermostat and a time step that keeps each move under about 0.1 Å. As bonds stretch, the electrons are solved again from spin-polarised starts, and a lower state is taken. A trial near the threshold then goes back to about where that state became the lower. The energy that it still gains is added to the outward motion of the kicked atoms and their ligands. A trial ends once the leading atom has turned back, or has come clear, with whatever it carries, by 2.5 Å more than the covalent radii's sum and at least 4 Å, or by 0.8 Å less once it's over the whole slab and pulled by under 0.2 eV/Å. One that does neither in 1.6 ps or 700 steps, or that nears the slab's next image, counts as not leaving. One that is clear counts as leaving if it has energy to spare. That is its kinetic energy along the normal, less the binding that remains and the numerical drift of the total energy, of which a hot molecule, or one with atoms that weren't kicked, is charged only its rise's share. The binding comes from the slab and the fragment calculated apart, each neutral and as it stands. Kicks are tried until one that takes it off and one that doesn't lie within 6%. That assumes that a stronger kick never does less, which can fail where the atom runs into others or can take them with it. Where that seemed likely, a weaker kick was tried too.", "limits": "This is one site and one direction, and counts only the first flight. What leaves is taken to be neutral, and the electrons stay in their lowest state that was found. Their total spin is free to change, which a real flight may be too quick for, and would then cost more. There are no vibrations, which would spread the threshold, and no spin–orbit coupling, which would lower it for a heavy open-shell atom. It isn't the ion energy at which sputtering begins, since an ion passes on only part of its energy, and that has to be turned outwards.", "check_against_measurements": "Three thresholds in r²SCAN were checked against electron-beam damage. A threshold's largest part is the energy to free an atom, which was checked by 24 elements' cohesive energies, without zero-point or spin–orbit terms. In r²SCAN those are a mean of 0.36 eV (6%) off, and the differences between elements 0.51 eV (25%), of which 94% have the right sign. The three thresholds meet the marks that were set beforehand, and those differences miss theirs, of 20%. Neither check has a surface of this sort, so it's unchecked.", "slab": "Y₄₈O₇₂, over 194 Å². The slab was cut from the bulk crystal, with 3 trilayers, of which the lowest is held. Its back is bare and relaxed. Its lattice is r²SCAN+rVV10's, from our DFT code. Its free atoms were relaxed in r²SCAN in VASP, to a largest force of 0.04 eV/Å.", "threshold_in_r²SCAN": {"eV": 16.0, "between_eV": [15.78, 16.65], "found": "where the spare energy vanishes, by interpolation", "the_O_leaves_just_above_it_as": "O", "ratio_to_the_frozen_removal_energy": 1.68, "note": "After a kick of 15.78 eV, O comes clear, but too slowly along the normal to get away. It then still has 5.5 eV of sideways motion, and wasn't followed further, so it might bounce off, and a kick under this threshold remove it in the end."}, "the_kicked_atoms": {"about": "In r²SCAN, before the kick. Bonds are judged by distance, up to 1.25 times the covalent radii's sum, but none is counted between a compound's cations, and only one for an H on a non-metal. Bader's charges scatter by about 0.1 e between like atoms.", "kicked_mass_Da": 16.0, "depth_of_the_O_under_the_highest_atom_Å": 0.0, "bonds_to_the_rest_Å": {"O–Y": [2.19, 2.2, 2.21]}, "Bader_charges_e": {"the_kicked_O": -1.43, "mean_of_the_atoms_that_hold_it": {"Y": 2.18}}, "the_slab's_gap_on_these_k_points_eV": 3.63}, "frozen_removal_energy": {"about": "The energy to take the kicked atoms far away with every atom frozen, theirs and the slab's, as single points on the r²SCAN structure. The slab and the free atoms are each neutral, and each the lowest that a few starting spins led to. The other methods start from r²SCAN's electronic states, and only rVV10 has long-range dispersion. Nothing relaxes, so it's more than a desorption energy.", "eV": {"r²SCAN": 9.56, "r²SCAN+rVV10": 9.62, "PBEsol": 9.88, "RPBE": 9.03, "HSE06": 9.27}, "the_methods": "agree that it costs energy", "spread_eV": 0.84, "spread_%_of_r²SCAN's": 8.8, "moments_in_r²SCAN_μB": {"free O": 2, "the slab that is left": 0.0}}, "trials_in_r²SCAN": [{"kick_eV": 15.78, "outcome": "O comes clear, but would fall back", "after_fs": 75, "steps_calculated": 85, "highest_rise_Å": 3.88, "kinetic_energy_along_the_normal_eV": 0.77, "binding_that_remains_eV": 0.85, "spare_eV": -0.09, "gained_by_changes_of_spin_state_eV": 0.01, "drift_of_the_total_energy_%_of_the_kick": 0.1}, {"kick_eV": 16.65, "outcome": "O leaves", "after_fs": 68, "steps_calculated": 82, "highest_rise_Å": 3.91, "kinetic_energy_along_the_normal_eV": 1.15, "binding_that_remains_eV": 0.89, "spare_eV": 0.23, "gained_by_changes_of_spin_state_eV": 0.01, "drift_of_the_total_energy_%_of_the_kick": 0.2}, {"kick_eV": 18.38, "outcome": "O leaves", "after_fs": 59, "steps_calculated": 78, "highest_rise_Å": 3.93, "kinetic_energy_along_the_normal_eV": 1.9, "binding_that_remains_eV": 0.91, "spare_eV": 0.93, "gained_by_changes_of_spin_state_eV": 0.02, "drift_of_the_total_energy_%_of_the_kick": 0.4}, {"kick_eV": 21.29, "outcome": "O leaves", "after_fs": 50, "steps_calculated": 74, "highest_rise_Å": 3.9, "kinetic_energy_along_the_normal_eV": 3.17, "binding_that_remains_eV": 0.96, "spare_eV": 2.19, "gained_by_changes_of_spin_state_eV": 0.02, "drift_of_the_total_energy_%_of_the_kick": 0.1}], "the_slowest_flight_that_left": {"about": "In r²SCAN, after the kick of 16.65 eV. The rise, the kinetic energy and the pull are along the normal, for the centre of mass of the kicked atoms with any ligands that hung on them, less any that have broken away. Their moment is that within the PAW spheres, which hold only part of it.", "columns": ["fs", "rise_Å", "kinetic_energy_eV", "the_cell's_potential_energy_eV", "pull_back_eV_per_Å", "moment_μB"], "rows": [[5.82, 0.52, 6.45, 1.73, 1.04, 0.0], [12.07, 1.06, 5.49, 3.83, 2.92, 0.0], [18.11, 1.51, 4.08, 5.45, 2.77, 0.64], [26.23, 2.03, 2.86, 6.78, 1.97, 0.81], [34.85, 2.5, 2.11, 7.53, 1.28, 0.91], [45.68, 3.01, 1.59, 7.92, 0.8, 1.02], [57.81, 3.51, 1.29, 8.58, 0.45, 1.1]], "hardest_pull_eV_per_Å": 3.53, "at_a_rise_of_Å": 1.23, "as_O_comes_clear": {"angle_from_the_normal_deg": 67, "kinetic_energy_of_its_sideways_motion_eV": 6.1, "kinetic_energy_of_the_slab_eV": 0.64, "largest_move_of_an_atom_of_the_slab_Å": 0.35}}, "least_energy_of_a_particle_that_could_give_the_kick": {"about": "By the kinematics of one elastic head-on collision, from the r²SCAN threshold. They hold only for one direct hit from behind the atom, as by an electron that has crossed a thin foil, and aren't thresholds for a plasma's ions.", "an_ion_eV": {"He": 25.0, "Ne": 16.2, "Ar": 19.6, "Kr": 29.8, "Xe": 41.4}, "an_electron_keV": 106.0}, "tests_of_the_method": {"The frozen removal energy in r²SCAN on a shifted 2×2 mesh": {"eV": 9.6, "difference_eV": 0.04, "difference_%": 0.4}}, "structure": {"about": "In Å, with atoms counted from 0.", "cell": [[14.966, 0.0, 0.0], [-7.483, 12.961, 0.0], [0.0, 0.0, 22.0]], "symbols": ["O", "O", "O", "O", "O", "O", "O", "O", "O", "O", "O", "O", "Y", "Y", "Y", "Y", "Y", "Y", "Y", "Y", "Y", "Y", "Y", "Y", "Y", "Y", "Y", "Y", "O", "O", "O", "O", "O", "O", "O", "O", "O", "O", "O", "O", "O", "O", "O", "O", "O", "O", "O", "O", "O", "O", "O", "O", "Y", "Y", "Y", "Y", "Y", "Y", "Y", "Y", "Y", "Y", "Y", "Y", "Y", "Y", "Y", "Y", "O", "O", "O", "O", "O", "O", "O", "O", "O", "O", "O", "O", "O", "O", "O", "O", "O", "O", "O", "O", "O", "O", "O", "O", "Y", "Y", "Y", "Y", "Y", "Y", "Y", "Y", "Y", "Y", "Y", "Y", "Y", "Y", "Y", "Y", "O", "O", "O", "O", "O", "O", "O", "O", "O", "O", "O", "O"], "positions": [[1.81, 9.658, 2.001], [-0.028, 6.558, 2.0], [-1.793, 9.699, 2.0], [3.585, 6.307, 2.317], [-3.818, 6.697, 2.316], [0.222, 12.912, 2.317], [2.027, 3.454, 2.459], [9.456, 9.473, 2.458], [10.955, 0.029, 2.457], [7.666, 6.412, 2.45], [9.199, 3.11, 2.449], [5.573, 3.434, 2.451], [3.394, 8.45, 2.894], [7.278, 2.026, 2.811], [-1.866, 5.791, 2.893], [5.596, 5.64, 2.811], [9.565, 5.29, 2.811], [-1.538, 11.675, 2.894], [7.582, 8.562, 3.041], [-0.003, 8.638, 2.75], [3.754, 2.286, 3.041], [11.103, 2.109, 3.04], [-3.504, 8.785, 3.039], [0.318, 2.337, 3.259], [1.874, 11.597, 3.039], [-5.621, 11.512, 3.259], [5.294, 12.068, 3.259], [1.62, 5.534, 3.039], [7.161, 10.858, 3.368], [13.301, 1.325, 3.368], [1.976, 0.774, 3.368], [5.379, 0.816, 3.641], [5.496, 7.889, 3.642], [11.563, 4.25, 3.64], [-3.515, 11.072, 3.805], [3.86, 10.464, 3.806], [-0.355, 4.382, 3.806], [-1.696, 7.598, 4.076], [-0.058, 10.624, 4.076], [1.743, 7.694, 4.076], [9.205, 5.402, 4.982], [7.555, 2.283, 4.982], [5.68, 5.271, 4.982], [10.995, 1.901, 5.219], [3.628, 2.483, 5.219], [7.816, 8.572, 5.22], [2.033, 12.133, 5.368], [2.005, 5.128, 5.368], [-4.048, 8.655, 5.368], [0.29, 2.111, 5.441], [-5.803, 11.648, 5.441], [5.503, 12.157, 5.441], [11.012, 4.162, 5.814], [7.169, 10.668, 5.843], [5.578, 1.338, 5.815], [13.134, 1.413, 5.843], [2.136, 0.875, 5.843], [5.85, 7.456, 5.815], [-0.001, 4.318, 6.032], [7.48, 4.319, 6.026], [3.738, 10.801, 6.032], [-3.746, 10.798, 6.032], [3.949, 4.475, 6.235], [0.305, 10.927, 6.207], [9.38, 7.298, 6.235], [1.824, 7.228, 6.207], [-2.139, 7.761, 6.206], [9.11, 1.183, 6.235], [-0.294, 6.528, 6.617], [-1.686, 9.946, 6.617], [1.97, 9.443, 6.617], [5.44, 9.464, 6.689], [-2.011, 3.513, 6.689], [-3.439, 12.941, 6.688], [3.96, 6.739, 6.828], [11.336, 6.156, 6.827], [7.143, 0.06, 6.828], [5.756, 3.234, 7.074], [7.403, 6.354, 7.074], [9.281, 3.368, 7.073], [1.692, 1.044, 7.973], [7.538, 10.968, 7.973], [13.211, 0.944, 7.973], [-3.971, 10.529, 8.257], [3.617, 11.131, 8.258], [0.344, 4.258, 8.258], [9.579, 7.82, 8.407], [9.463, 0.75, 8.407], [3.398, 4.386, 8.407], [0.315, 10.74, 8.702], [1.658, 7.312, 8.703], [-1.983, 7.864, 8.703], [-3.983, 12.813, 9.023], [-0.324, 6.303, 8.803], [5.602, 9.999, 9.023], [-1.866, 10.084, 8.802], [2.18, 9.529, 8.802], [-1.628, 3.105, 9.023], [7.379, 0.074, 9.008], [7.48, 12.959, 9.303], [11.206, 6.353, 9.008], [3.855, 6.528, 9.008], [11.564, 0.189, 9.164], [7.682, 6.608, 9.246], [1.861, 2.847, 9.164], [9.362, 2.999, 9.245], [5.396, 3.349, 9.246], [9.015, 9.92, 9.164], [7.294, 2.223, 9.613], [5.758, 5.527, 9.613], [9.388, 5.205, 9.612], [-2.036, 5.184, 9.605], [-1.978, 12.127, 9.605], [4.005, 8.606, 9.605], [11.372, 2.33, 9.75], [3.811, 1.942, 9.75], [7.256, 8.684, 9.75], [5.668, 11.942, 10.061], [0.021, 2.076, 10.06], [-5.698, 11.899, 10.061]], "held_atoms": [0, 1, 2, 3, 4, 5, 6, 7, 8, 9, 10, 11, 12, 13, 14, 15, 16, 17, 18, 19, 20, 21, 22, 23, 24, 25, 26, 27, 28, 29, 30, 31, 32, 33, 34, 35, 36, 37, 38, 39], "kicked_atoms": [117], "direction_of_the_kick": [-0.698, 0.317, 0.643], "moves_of_over_0.2_Å_by_the_end_of_the_trial_at_16.65_eV": {"O 82": [-0.15, -0.14, 0.17], "O 84": [0.1, 0.08, 0.16], "Y 102": [-0.25, 0.1, 0.22], "O 114": [-0.03, 0.07, -0.22], "O 117": [-5.67, 2.45, 3.91]}}, "run_times": ["r²SCAN relaxation in VASP (120 atoms): 1,706 s on 32 vCPUs (AMD EPYC).", "single point in VASP (r²SCAN), 8 runs (119 to 120 atoms): 182 to 4,976 s each on 32 vCPUs (AMD EPYC, Intel Xeon).", "single points of a free atom or molecule in VASP, in several spin states (r²SCAN) (1 atoms): 37 s on 16 vCPUs (AMD EPYC).", "a leg of a r²SCAN trajectory in VASP, 30 runs (120 atoms): 2,016 to 9,816 s each on 32 vCPUs (AMD EPYC, Intel Xeon).", "single points in VASP (r²SCAN, r²SCAN+rVV10, PBEsol, RPBE), 2 runs (119 to 120 atoms): 375 to 989 s each on 32 vCPUs (AMD EPYC, Intel Xeon).", "single points of a free atom or molecule in VASP, in several spin states (r²SCAN, r²SCAN+rVV10, PBEsol, RPBE) (1 atoms): 45 s on 16 vCPUs (AMD EPYC).", "r²SCAN single point in VASP, with Bader's charges by critic2 (120 atoms): 306 s on 32 vCPUs (Intel Xeon).", "single points in VASP (r²SCAN, HSE06), 2 runs (119 to 120 atoms): 1,606 to 5,250 s each on 32 vCPUs (AMD EPYC, Intel Xeon).", "single points of a free atom or molecule in VASP, in several spin states (r²SCAN, HSE06) (1 atoms): 55 s on 16 vCPUs (AMD EPYC)."]}